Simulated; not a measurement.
{"formula": "InVO4", "space_group": "Cmcm", "property": "dielectric response", "method": {"name": "r²SCAN perturbation theory, at 0 K", "program": "dft", "known_error": "In our tests against measurements, in r²SCAN, electronic permittivities under 5, in transition metals' compounds, were typically 10% off (4 crystals), and static ones under 20 were 4% off (85, mostly measured at room temperature)."}, "notes": ["The indices and the reflectance, at normal incidence, hold well below the gap and above the vibrations, and the polarisability is by Clausius and Mossotti's relation. A single permittivity is a mean over directions, and the single index and the reflectance follow from the mean electronic permittivity. The principal indices are listed lowest first, and the birefringence is their spread.", "Tensors have x along a and y in the plane of a and b, and a Born tensor is that of the atom at its site's listed position, with a row for each direction of the field. An element's sites are numbered in the structure's order.", "The listed frequencies are harmonic, at Γ and transverse, with each degenerate set given once. Stability away from Γ wasn't calculated.", "The remaining notes are on the crystal's structure and ground state.", "In our tests on thirteen oxides of pentavalent V, the gap in r²SCAN was from 13% narrower than the measured one to 30% wider, and more often wider."], "structure": {"cell": {"a": 5.745, "b": 8.523, "c": 6.645}, "sites": [["In", "4a", 0, 0, 0], ["V", "4c", 0, 0.3599, 0.25], ["O", "8f", 0, 0.248, 0.0458], ["O", "8g", 0.2431, 0.9752, 0.25]], "relaxed_in": "r²SCAN", "starting_structure": "a measured one from the Crystallography Open Database"}, "values": {"static_permittivity": 8.89, "electronic_permittivity": 3.86, "ionic_permittivity": 5.03, "refractive_index": 1.97, "principal_refractive_indices": [1.936, 1.95, 2.01], "birefringence": 0.074, "reflectance_below_the_gap": 0.106, "electronic_polarisability_Å3_per_formula_unit": 9.48, "static_permittivity_tensor": [[10.8, 0, 0], [0, 7.94, 0], [0, 0, 7.91]], "electronic_permittivity_tensor": [[4.04, 0, 0], [0, 3.8, 0], [0, 0, 3.75]], "born_charges_e": [{"site": "In", "mean": 3.82, "tensor": [[3.95, 0, 0], [0, 3.86, -1.06], [0, 0.93, 3.64]]}, {"site": "V", "mean": 3.74, "tensor": [[4.24, 0, 0], [0, 3.61, 0], [0, 0, 3.38]]}, {"site": "O1", "mean": -1.63, "tensor": [[-0.75, 0, 0], [0, -2.12, -1.06], [0, -1.38, -2.03]]}, {"site": "O2", "mean": -2.15, "tensor": [[-3.35, 1.27, 0], [1.28, -1.61, 0], [0, 0, -1.48]]}], "infrared_active_frequencies_cm-1": [108, 154, 159, 222, 263, 265, 348, 360, 372, 413, 440, 688, 768, 880, 943], "permittivity_that_each_adds": [0.4, 0.59, 0.35, 0.63, 0.18, 0.92, 0.0, 0.2, 0.05, 0.15, 0.18, 0.75, 0.24, 0.26, 0.12], "other_optical_frequencies_cm-1": [113, 136, 163, 201, 215, 218, 255, 348, 368, 382, 387, 398, 438, 441, 665, 762, 925, 930], "highest_polar_longitudinal_frequency_cm-1": 1008}, "measured": ["Measured: highest zone-centre phonon 918 cm⁻¹ (Raman)."], "ground_state": {"method": "r²SCAN", "program": "dft", "energy_above_hull_meV_per_atom": 0, "magnetic_order": "none"}, "notes_on_the_results": {"notes": ["Of the 5.03 that the ions add to the mean permittivity, 0.92 comes from the vibration at 265 cm⁻¹ (kinetic energy 65% O and 30% In), 0.75 from that at 688 cm⁻¹ (64% O and 36% V) and 0.63 from that at 222 cm⁻¹ (73% In and 21% O). The lowest vibration that adds 0.1 or more is at 108 cm⁻¹ (73% In and 26% O), and adds 0.40. The polar vibrations' mean frequency, weighted by what each adds and taken over inverse squares, is 216 cm⁻¹.", "The lowest optical vibration's kinetic energy is 73% In and 26% O, and the highest one's 88% O and 12% V.", "The structure's symmetry forbids piezoelectricity."]}, "run_times": {"this_property": ["r²SCAN DFPT Γ-point phonons, permittivity and Born charges with their ground state (12 atoms, 60 k-points): 3.2 min on 16 vCPUs (AMD EPYC)."]}}